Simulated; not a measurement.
{"formula": "Rh5CuZn4", "space_group": "P4/mmm", "property": "orbital make-up of the electronic states", "method": {"name": "r²SCAN, with Löwdin's projections of the states", "program": "our DFT code", "known_error": "In our tests on 61 crystals, our DFT code and VASP agreed within 0.05 eV on a centre and 1 point on a share nine times in ten, but another choice of orbitals often changes a share by 10 to 60% of itself, and typically moves a centre by 0.1 eV, or by 0.3 for an early metal's d and 0.7 for a metal's p."}, "notes": ["Our DFT code projects the states on free atoms' orbitals, made orthogonal by Löwdin's method, and our own script averages over energy, so counts and shares are approximate.", "A shell's centre is the mean energy of the middle 80% of its filled states, over all its element's atoms, and its marks are the means around their 10% and 90% points. Its count includes its share of the bonds, so a formally empty shell has one too.", "In our tests against measurement (in arXiv:1505.05245 and arXiv:2007.11150), r²SCAN put the d states of Zn and Cd 1.6 to 3.2 eV too high.", "Energies are from the Fermi level, and states are counted down to −12 eV, or −17 for Zn 3d. A shell may have gaps between its marks, so its centre is a mean and needn't be a level. Weight in a distant band can pull a mark far out, and the centre too.", "Densities of states are of both spins, and are converged to about 5%, except beside narrow peaks and in dips. Those at the Fermi level are averaged over about 0.1 eV, so beside a steep edge they take in its tail.", "The rest of the states lies in shells that aren't named, such as most elements' outer s, or in no orbital, as between the atoms. Most metals' empty p shells aren't projected on, so their neighbours' counts and shares take in part of that weight."], "caution": "The crystal's structure or ground state is in some doubt; see the notes after the results.", "structure": {"cell": {"a": 2.978, "c": 14.884}, "sites": [["Rh", "1a", 0, 0, 0], ["Rh", "2g", 0, 0, 0.2009], ["Rh", "2g", 0, 0, 0.4024], ["Cu", "1d", 0.5, 0.5, 0.5], ["Zn", "2h", 0.5, 0.5, 0.1004], ["Zn", "2h", 0.5, 0.5, 0.3016]], "relaxed_in": "r²SCAN", "starting_structure": "a calculated one from the Alexandria database"}, "values": {"filled_shells": {"Rh 4d": {"electrons_per_atom": 8.7, "centre_eV": -2.02, "lower_mark_eV": -4.7, "upper_mark_eV": -0.4}, "Cu 3d": {"electrons_per_atom": 9.6, "centre_eV": -2.69, "lower_mark_eV": -4.1, "upper_mark_eV": -1.0}, "Zn 3d": {"electrons_per_atom": 10.0, "centre_eV": -6.72, "lower_mark_eV": -7.1, "upper_mark_eV": -5.7}}, "states_at_the_fermi_level_per_eV_per_atom": 0.8, "mean_states_per_eV_per_atom_in_ranges_from_the_fermi_level": {"−1.5 to 0 eV": 1.42, "−0.3 to 0 eV": 1.12, "0 to 0.3 eV": 0.64, "0 to 1.5 eV": 0.31}, "shares_at_the_fermi_level_percent": {"Rh 4d": 75, "Cu 3d": 10, "Zn 3d": 1, "the rest": 13}, "states_at_the_fermi_level_per_eV_per_atom_of_its_element": {"Rh 4d": 1.2, "Cu 3d": 0.81, "Zn 3d": 0.029}}, "ground_state": {"method": "r²SCAN", "program": "our DFT code", "energy_above_hull_meV_per_atom": 39, "magnetic_order": "ferromagnetic", "kind_of_order_is_decided_in_this_method": false}, "notes_on_the_results": {"notes": ["Within 1.5 eV of the Fermi level the density of states, per eV and atom and averaged over about 0.1 eV, is highest (1.78) at −0.50 eV. It stays above half of that from −2.03 to −0.08 eV, which reaches beyond those 1.5 eV. Within 1.5 eV of the Fermi level it is lowest (0.14) at +1.40 eV.", "The remaining notes are on the crystal's structure and ground state.", "The magnetic order is undecided, since the lowest states are too close to rank with confidence. DFT often gives a metal weak moments that the real one lacks, so this one's may not be real.", "The ground state leaves out spin–orbit coupling, which is strong on Rh, and can change or remove the moments, and with them the order and any gap."]}, "run_times": {"this_property": ["Our DFT code, r²SCAN single point with density of states (10 atoms, 432 k-points, 2,420-point k-mesh for the density of states, spin-polarised): 57 s on 16 vCPUs (Intel Xeon)."]}}